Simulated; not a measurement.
{"formula": "GaF3", "space_group": "R-3c", "property": "an insulator's gap by self-consistent GW, with excitons in the screening", "method": {"name": "QSGW with the vertex, starting from the crystal as relaxed in r²SCAN", "program": "VASP 6.6.1; our DFT code", "as_run": ["QSGW with the vertex, by VASP on top of our DFT code's G₀W₀, on the structure that r²SCAN relaxed in our DFT code, without spin–orbit coupling or phonons. Starting from HSE06, the levels and orbitals are iterated in both G and the screening, first plainly and then with the attraction between electrons and holes in the screening."], "by_quantity": ["band gap, least direct gap: QSGW with the vertex"], "in_general": "Quasiparticle self-consistent GW, with a vertex that adds the attraction between electrons and holes to its screening, and so removes most of plain QSGW's excess. A like method missed measured gaps by 0.3 eV on average over 101 crystals (Großmann and colleagues, 2025). Spin–orbit coupling and phonons, which both narrow gaps, are left out. Our DFT code calculates the first step and VASP the further cycles. Our own scripts extrapolate the first step in plane waves and k-points, add the cycles' change, corrected for their coarse mesh, and interpolate onto denser bands.", "caveats": ["The vertex's step is from 16 k-points, with 34 filled bands and 18 empty ones. The numerical error is about ±0.39 eV, its largest part from the vertex's bands and cycles."]}, "notes": ["QSGW with the vertex, by VASP on top of our DFT code's G₀W₀, on the structure that r²SCAN relaxed in our DFT code, without spin–orbit coupling or phonons. Starting from HSE06, the levels and orbitals are iterated in both G and the screening, first plainly and then with the attraction between electrons and holes in the screening.", "The attraction between electrons and holes makes the electrons screen more strongly, and that is what narrows the gap."], "values": {"band_gap_by_QSGW_with_the_vertex_in_eV": 11.69, "least_direct_gap_by_QSGW_with_the_vertex_in_eV": 11.74}, "structure": {"cell": {"a": 4.937, "c": 13.103}, "sites": [["Ga", "6b", 0, 0, 0], ["F", "18e", 0.3807, 0, 0.25]], "relaxed_in": "r²SCAN", "starting_structure": "a measured one from the Crystallography Open Database"}, "notes_on_the_results": {"notes": ["Band gap by QSGW with the vertex: 11.69 eV, indirect, from the zone-boundary point k = (0, 0.5, 1) to Γ. The least direct gap is 11.74 eV, at Γ. Other k-points, in another valley or along a flat band, lie so near an edge in energy that whether the gap is direct is too close to tell. Here k is in the reciprocal axes of the conventional cell.", "Between the two edge states HSE06 gives a gap of 7.76 eV, one step of GW from it gives 10.86, QSGW gives 12.49 and QSGW with the vertex gives 11.69."], "on_the_method": {"uncertainty_of_the_calculation": {"band gap": "0.39 eV"}}}, "run_times": {"this_calculation": ["Our DFT code, G₀W₀@HSE06 quasiparticle energies with their ground state, 2 runs (8 atoms, 243 bands, 100 eV screening cutoff): 2.0 min (3×3×3 k-mesh) and 3.6 min (4×4×4 k-mesh) on 4 vCPUs (AMD EPYC).", "Our DFT code, G₀W₀@r²SCAN quasiparticle energies with their ground state, 3 runs (8 atoms, 2×2×2 k-mesh): from 16 s (243 bands, 100 eV screening cutoff) to 2.6 min (920 bands, 260 eV screening cutoff) on 4 vCPUs (AMD EPYC), summing to 3.9 min.", "Our DFT code, G₀W₀@r²SCAN quasiparticle energies with their ground state (8 atoms, 2×2×2 k-mesh, 1,717 bands, 400 eV screening cutoff): 4.8 min on 16 vCPUs (AMD EPYC).", "Our DFT code, r²SCAN single point with band energies (8 atoms, 100 k-points, bands at 14 k-points): 2 s on 4 vCPUs (AMD EPYC)."]}}